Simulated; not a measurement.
{"formula": "La4CoPdI2", "space_group": "P2/m", "property": "plasma frequency and Fermi velocity", "method": {"name": "r²SCAN+rVV10", "program": "The DFT code and BoltzTraP2 26.3.1", "known_error": "In our tests on 28 metals, its plasma frequencies missed the measured ones by 13% in the median and were mostly too high, most of all in the magnets Fe and FeSn, at 1.7 and 2.6 times the measured."}, "notes": ["BoltzTraP2 interpolated the bands from 1690 irreducible k-points. The sums over the Fermi surface are at 300 K, without spin–orbit coupling. The plasma frequency is Drude's, unscreened. All electrons are taken to have one mean free path λ, which isn't calculated. Correlations that make electrons heavier are left out."], "structure": {"cell": {"a": 7.187, "b": 4.299, "c": 8.412, "beta": 105.4}, "sites": [["La", "2m", 0.2382, 0, 0.8175], ["La", "2n", 0.2266, 0.5, 0.1884], ["Co", "1a", 0, 0, 0], ["Pd", "1e", 0.5, 0.5, 0], ["I", "1f", 0, 0.5, 0.5], ["I", "1g", 0.5, 0, 0.5]], "relaxed_in": "r²SCAN+rVV10", "starting_structure": "a calculated one from the Alexandria database"}, "values": {"plasma_frequency_eV": 2.26, "rms_fermi_velocity_1e5_m_per_s": 3.19, "resistivity_times_mean_free_path_1e-16_ohm_m2": 33.2, "lowest_plasma_frequency_eV": 0.76, "highest_plasma_frequency_eV": 3.52, "resistivity_times_mean_free_path_along_best_axis_1e-16_ohm_m2": 13.9, "resistivity_times_mean_free_path_along_worst_axis_1e-16_ohm_m2": 223}, "ground_state": {"method": "r²SCAN+rVV10", "program": "dft", "energy_above_hull_meV_per_atom": 0, "magnetic_order": "none"}, "notes_on_the_results": {"notes": ["The plasma frequency is 3.52 eV along b, 1.55 along a and 0.76 normal to the ab plane, with a root mean square of 2.26. On their own k-mesh, these sums have 0.60 states per eV and atom at the Fermi level.", "The resistivity times λ is 13.9 × 10⁻¹⁶ Ω m² along b, 70.5 along a and 223 normal to the ab plane, with a harmonic mean of 33.2."]}, "run_times": {"this_property": ["r²SCAN+rVV10 single point with band energies, 7 runs (8 atoms, 180 k-points): from 9 s (bands at 84 k-points) to 78 s (bands at 1,690 k-points) on 16 vCPUs, summing to 3.8 min.", "BoltzTraP2, band interpolation and Boltzmann transport, 4 runs (8 atoms, 5 bands): from 3 s (84 irreducible k-points) to 19 s (1,690 irreducible k-points) on 4 vCPUs (AMD EPYC), summing to 32 s.", "Together these used 63 vCPU-minutes."]}}